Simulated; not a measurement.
{"formula": "LaCoRh2B", "space_group": "P4/mmm", "property": "optical response and colour of a metal", "method": {"name": "r²SCAN", "program": "dft", "known_error": "In our tests on 21 metals, its reflectance near 633 nm missed the measured one by 4 percentage points in the median, but by 19 to 28 in copper, TiN and AuAl₂, and in an earlier test by 38 in VN."}, "notes": ["The spectrum is that of independent particles, without local fields or spin–orbit coupling. The free electrons' damping isn't calculated, but taken as 0.1 eV. The transitions between bands are smeared by 0.1 eV, and their lifetimes, which would smooth peaks and dips, are left out.", "A reflectance is a flat surface's at normal incidence, and the colour is that of its mirror reflection in daylight. They and ε are means over polarisations. The film is free-standing and has that mean ε, and the sunlight is AM1.5G. The sphere is far smaller than the wavelength, and a value for a range is a mean over photon energy.", "These are the figures of the magnetic order that is given, and can change much with that order. The plasma energy and colour can be far off if the moments are false. r²SCAN misplaces the f levels of La, so the transitions from or to them are unreliable.", "The lowest plasmon is taken as the first energy at which ε₁ rises through zero with an ε₂ under 2, or under 5 if that zero is sharp. The strongest peak of energy loss can lie far higher. Over 8 eV ε₁ often grazes zero, so the plasmon can be many eV wide, and another zero could have counted. Its energy hasn't been tested against measurement.", "The remaining notes are on the crystal's structure and ground state.", "r²SCAN puts the magnetic metals Cr, Fe and Co too low in energy beside many of their compounds, so one that has been made can seem unstable, most of all where that element is among its competing phases.", "r²SCAN can give a metal moments that are too large, or that the real one lacks, and can choose the wrong order."], "caution": "The crystal's structure or ground state is in some doubt; see the notes after the results.", "structure": {"cell": {"a": 4.272, "c": 4.075}, "sites": [["La", "1a", 0, 0, 0], ["Co", "1c", 0.5, 0.5, 0], ["Rh", "2e", 0, 0.5, 0.5], ["B", "1d", 0.5, 0.5, 0.5]], "relaxed_in": "r²SCAN", "starting_structure": "a calculated one from the Alexandria database"}, "values": {"unscreened_plasma_energy_of_free_electrons_eV": 3.5, "least_unscreened_plasma_energy_over_polarisations_eV": 3.4, "polarisation_of_plasmon_and_onset": "none, as they are those of the mean ε", "lowest_plasmon_eV": 13.49, "interband_onset_eV": null, "reflectance_percent": {"450 nm": 50, "550 nm": 56, "633 nm": 55, "650 nm": 54}, "permittivity_at_633_nm": {"ε1": 11, "ε2": 28}, "interband_ε2": {"0.5 eV": 11, "0.75 eV": 11, "1 eV": 15, "1.25 eV": 19, "1.5 eV": 24, "2 eV": 28, "3 eV": 13, "5 eV": 11}, "colour_CIELAB": {"L*": 79, "a*": -2, "b*": 6, "C*": 6}, "sunlight_absorbed_by_an_opaque_piece_percent": 49, "daylight_through_a_10_nm_film_percent": 18, "width_of_hyperbolic_range_eV": 0.0, "absorption_of_a_small_sphere_in_water_um2_per_um3": {"400 to 700 nm": 13, "700 to 1350 nm": 3.3}, "mean_interband_ε2_from_800_to_2500_nm": 16}, "ground_state": {"method": "r²SCAN", "program": "dft", "energy_above_hull_meV_per_atom": 118, "magnetic_order": "ferromagnetic", "kind_of_order_is_decided_in_this_method": false}, "notes_on_the_results": {"notes": ["The free electrons' plasma energy is 3.50 eV (3.4 across c and 3.7 along c). The mean ε₁ first rises through zero at 0.65 eV, but with an ε₂ of 15 that is too damped to count as a plasmon. The lowest zero that is sharp, or has little loss, is the plasmon at 13.49 eV. By axis, the lowest plasmons are: 7.36 eV (a zero at 0.61 eV is too damped) across c and none under 8 eV (a zero at 0.73 eV is too damped) along c.", "Up to 8 eV, the mean ε₂ of the transitions between bands has local peaks of 28 at 2.0 eV and 7.1 at 7.7 eV. It is already over 1 at 0.3 eV, the lowest energy that is looked at, so no onset is given. A clear window, in which it stays under 1 just above the plasmon, is looked for only where the plasmon lies under 5 eV.", "At 633 nm, depending on the polarisation, it reflects 56% across c and 53% along c, a contrast of 3 points.", "The absorption of a small sphere of it in water has no strong, clear peak between 0.5 and 5 eV, but rises to 44 μm² per μm³ by 5 eV. The sphere's plasmon needs ε₁ near −3.5 and a small ε₂.", "From 4.66 eV to 5.22 eV, ε₁ is negative for one polarisation and positive for another, and that is the widest of several such stretches. But to count as hyperbolic it has to be larger in size than ε₂ in both, and no such range is 0.05 eV wide. Within that stretch it comes nearest at 4.96 eV, where ε is −1.7 + 12i across c and 0.97 + 11i along c.", "The remaining notes are on the crystal's structure and ground state.", "The magnetic order is undecided, since the lowest states are too close to rank with confidence."]}, "run_times": {"this_property": ["r²SCAN single point with independent-particle optics (5 atoms, 1,152 k-points, 576-point k-mesh for the optics, 86 bands, k·p interpolation between the k-points, spin-polarised): 2.8 min on 4 vCPUs (Intel Xeon)."]}}